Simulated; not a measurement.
{"formula": "NaBr7", "space_group": "P-1", "property": "spin–orbit splittings at the band edges", "method": {"name": "r²SCAN with spin–orbit coupling", "program": "dft", "known_error": "In our tests on 11 semiconductors with no atom heavier than tellurium, r²SCAN's split-off energies were typically 5% under the measured ones (in Carrier and Wei, arXiv:cond-mat/0403409), while its gaps are usually too narrow, and its spin splittings have had only one test against measurement (Sakano et al., arXiv:1205.3005)."}, "notes": ["The bands, and so the gap, were made self-consistent with spin–orbit coupling, with no atom moved.", "The crystal has an inversion, which with time reversal keeps every level twofold, so no band's spins are split.", "Coordinates of k are in the reciprocal axes of the conventional cell.", "The remaining notes are on the crystal's structure and ground state.", "The gap of a halide in r²SCAN+rVV10 is typically 25 to 35% too narrow, by our tests."], "caution": "The crystal's structure or ground state is in some doubt; see the notes after the results.", "values": {"r²SCAN_gap_without_the_coupling_eV": 1.62, "r²SCAN_gap_with_the_coupling_eV": 1.6, "valence_top_at": "zone-boundary point k = (0, 0.5, 0)", "conduction_bottom_at": "zone-boundary point k = (0.5, 0, −0.5)", "valence_spin_splitting_meV": 0, "valence_spin_splitting_coefficient_α_eV_Å": 0, "conduction_spin_splitting_meV": 0, "conduction_spin_splitting_coefficient_α_eV_Å": 0}, "structure": {"cell": {"a": 8.923, "b": 8.171, "c": 8.467, "alpha": 98.64, "beta": 116.14, "gamma": 105.75}, "sites": [["Na", "2i", 0.2465, 0.4657, 0.2945], ["Br", "2i", 0.0333, 0.7849, 0.582], ["Br", "2i", -0.0333, 0.3058, 0.748], ["Br", "2i", 0.042, 0.8806, 0.8721], ["Br", "2i", 0.2799, 0.5654, -0.0476], ["Br", "2i", 0.4924, 0.2812, 0.3012], ["Br", "2i", 0.5745, 0.8313, 0.1517], ["Br", "2i", 0.4368, 0.2002, 0.5479]], "relaxed_in": "r²SCAN+rVV10", "starting_structure": "a calculated one from the Open Quantum Materials Database"}, "ground_state": {"method": "r²SCAN+rVV10", "program": "dft", "energy_above_hull_meV_per_atom": 32, "magnetic_order": "none"}, "notes_on_the_results": {"notes": ["Without the coupling, neither edge is a threefold level that lies clear of the other bands, so no split-off energy is given.", "The remaining notes are on the crystal's structure and ground state.", "The crystal's relaxation moved far from the starting structure.", "Started from a learned potential's guess instead, DFT relaxes the crystal into another form, with space group P-1 and 31.72 Å³ per atom, which is 4 meV per atom lower."]}, "run_times": {"this_property": ["r²SCAN single point (16 atoms, 3×3×3 k-mesh): 18 s on 4 vCPUs (Intel Xeon).", "r²SCAN single point (16 atoms, 96 k-points): 17 s on 16 vCPUs (Intel Xeon).", "r²SCAN single point with band energies, 2 runs (16 atoms, 3×3×3 k-mesh): 9 s (bands at 29 k-points) and 10 s (bands at 93 k-points) on 16 vCPUs.", "r²SCAN+SOC single point with band energies (16 atoms, 3×3×3 k-mesh, with a search for the band edges over many further k-points): 51 s on 16 vCPUs (Intel Xeon).", "Together these used 24 vCPU-minutes."]}}